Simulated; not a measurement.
{"formula": "Nb3Cr3C", "space_group": "Fd-3m", "property": "Raman spectrum", "method": {"name": "harmonic modes at Γ, from force constants by perturbation theory in r²SCAN", "program": "The DFT code, with our own scripts for the modes and their symmetries", "known_error": "In our tests on 8 metals, half of 23 measured Raman lines were met within 2.1%, but three were 13 to 15% off."}, "notes": ["The lines' areas aren't calculated.", "The k-points can move a metal's low modes far: in our tests a denser mesh raised one by half in one metal, and made a large imaginary one real in another.", "The remaining notes are on the crystal's structure and ground state.", "r²SCAN puts the magnetic metals Cr, Fe and Co too low in energy beside many of their compounds, so one that has been made can seem unstable, most of all where that element is among its competing phases."], "caution": "Some of these results are doubtful; see the notes after them.", "structure": {"origin_choice": 2, "cell": {"a": 11.498}, "sites": [["Nb", "48f", 0.4326, 0.125, 0.125], ["Cr", "16c", 0, 0, 0], ["Cr", "32e", 0.2034, 0.2034, 0.2034], ["C", "16d", 0.5, 0.5, 0.5]], "relaxed_in": "r²SCAN", "starting_structure": "a calculated one from the Materials Project"}, "values": {"lines_allowed_by_symmetry": 9, "strongest_line_cm-1": null, "strongest_line_percent_of_area": null, "strongest_line_efficiency_1e-9_per_cm_per_sr": null, "total_efficiency_1e-9_per_cm_per_sr": null, "lines": [{"frequency_cm-1": 151, "symmetry": "Eg", "kinetic_energy_and_motion": "Nb 91%"}, {"frequency_cm-1": 162, "symmetry": "T2g", "kinetic_energy_and_motion": "Nb 92%"}, {"frequency_cm-1": 178, "symmetry": "T2g", "kinetic_energy_and_motion": "Nb 64%, Cr 36%"}, {"frequency_cm-1": 223, "symmetry": "A1g", "kinetic_energy_and_motion": "Nb 100%"}, {"frequency_cm-1": 226, "symmetry": "T2g", "kinetic_energy_and_motion": "Cr 58%, Nb 42%"}, {"frequency_cm-1": 242, "symmetry": "Eg", "kinetic_energy_and_motion": "Cr 91%"}, {"frequency_cm-1": 284, "symmetry": "T2g", "kinetic_energy_and_motion": "Cr 98%"}, {"frequency_cm-1": 305, "symmetry": "T2g", "kinetic_energy_and_motion": "Nb 99%"}, {"frequency_cm-1": 334, "symmetry": "A1g", "kinetic_energy_and_motion": "Cr 100%"}], "optical_modes_by_where_symmetry_allows_them": {"Raman": "2A1g + 2Eg + 5T2g", "infrared": "8T1u", "neither Raman nor infrared": "4A2u + 4Eu + 3T1g + 5T2u"}}, "ground_state": {"method": "r²SCAN", "program": "dft", "energy_above_hull_meV_per_atom": 139, "magnetic_order": "none"}, "notes_on_the_results": {"notes": ["In r²SCAN the crystal has no gap, so any laser would be in resonance.", "A separate calculation of its harmonic spectrum, by frozen waves, found no imaginary mode at its own wavevectors."]}, "run_times": {"this_property": ["r²SCAN DFPT Γ-point phonons with their ground state (28 atoms, 6×6×6 k-mesh): 87 min on 16 vCPUs (AMD EPYC)."]}}